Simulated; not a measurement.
{"formula": "Ta4Nb3W", "space_group": "Pmna", "property": "electric field gradients and quadrupole couplings", "method": {"name": "r²SCAN", "program": "dft", "known_error": "In our tests on 74 crystals, 83 quadrupole couplings of various elements lay typically 10% from the measured ones, and within 25% four times in five, though small ones can be far off."}, "notes": ["The gradients are for atoms at rest. Vzz is the tensor's principal value of largest size. A coupling is the size of eQVzz/h, for the isotope's tabulated quadrupole moment Q (Stone, IAEA, INDC(NDS)-0833, 2021). A site's number counts its element's sites in the structure's order.", "Spin–orbit coupling is left out, which can move the gradients at and beside Ta and W. In our tests it moved some heavy elements' by next to nothing, and Bi's in Bi₂Se₃ by over half.", "We haven't compared a gradient at W with measurement, so the known error doesn't cover it."], "caution": "Some of these results are doubtful; see the notes after them.", "structure": {"cell": {"a": 6.556, "b": 6.577, "c": 6.566}, "sites": [["Ta", "2a", 0, 0, 0], ["Ta", "2d", 0, 0.5, 0], ["Ta", "4g", 0.25, 0.2552, 0.25], ["Nb", "2b", 0.5, 0, 0], ["Nb", "4g", 0.25, 0.7463, 0.25], ["W", "2c", 0.5, 0.5, 0]], "relaxed_in": "r²SCAN", "starting_structure": "a calculated one from the Alexandria database"}, "values": {"sites": {"Ta1": {"Vzz_1e21_V_per_m2": -3.76, "asymmetry": 0.64, "isotope": "181Ta", "quadrupole_coupling_size_MHz": 288, "highest_NQR_line_MHz": 59.0}, "Ta2": {"Vzz_1e21_V_per_m2": 2.53, "asymmetry": 0.93, "isotope": "181Ta", "quadrupole_coupling_size_MHz": 194, "highest_NQR_line_MHz": 37.7}, "Ta3": {"Vzz_1e21_V_per_m2": null}, "Nb1": {"Vzz_1e21_V_per_m2": -1.23, "asymmetry": 0.81, "Vzz_axis": "at 87° to its shortest bond (to Nb)", "isotope": "93Nb", "quadrupole_coupling_size_MHz": 9.55, "highest_NQR_line_MHz": 1.5}, "Nb2": {"Vzz_1e21_V_per_m2": -1.23, "asymmetry": 0.94, "Vzz_axis": "at 35° to its shortest bond (to W)", "isotope": "93Nb", "quadrupole_coupling_size_MHz": 9.55, "highest_NQR_line_MHz": 1.47}, "W": {"Vzz_1e21_V_per_m2": -2.76, "asymmetry": 0.91}}}, "ground_state": {"method": "r²SCAN", "program": "dft", "energy_above_hull_meV_per_atom": 25, "magnetic_order": "none"}, "notes_on_the_results": {"notes": ["In 10²¹ V/m², Vzz comes out as −2.94 (asymmetry 0.49) at Ta3. That isn't given as a value, since it changes much with the k-points.", "At Nb1, a coarser mesh of k-points changes the gradient by 22%.", "At Nb2, a coarser mesh of k-points changes the gradient by 22%.", "By Löwdin's projections, Nb1's d orbitals hold 4.40 electrons, and dxy + dx²−y² − (dxz + dyz)/2 − dz² is −0.03, with z along the axis of Vzz; Nb2's d orbitals hold 4.39 electrons, and dxy + dx²−y² − (dxz + dyz)/2 − dz² is +0.04, with z along the axis of Vzz. These counts move charge from anions to cations, so they compare only between sites with like neighbours, and to about 0.03 electron. A positive imbalance makes Vzz more positive, but uneven p orbitals, which aren't counted, often outweigh it.", "At Ta1, Ta2 and W, a coarser mesh of k-points may change the gradient by up to a quarter, or by 0.04 × 10²¹ V/m² where it is small.", "Where the asymmetry is near 1, Vzz's sign and axis say little.", "The remaining notes are on the crystal's structure and ground state.", "Another structure of this formula, one from Alexandria in space group P4/mmm, lies 7 meV per atom below the crystal."]}, "run_times": {"this_property": ["r²SCAN single point with electric field gradients, 2 runs (16 atoms): 6 s (320 k-points) and 35 s (686 k-points) on 16 vCPUs.", "r²SCAN single point (16 atoms, 320 k-points): 29 s on 16 vCPUs (Intel Xeon).", "Together these used 19 vCPU-minutes."]}}